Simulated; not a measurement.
{"formula": "C4H16Mo4N2O14", "space_group": "P-1", "property": "relaxed structure and formation energy", "method": {"name": "r²SCAN+U+rVV10 (U = 2.7 eV on Mo)", "program": "dft", "known_error": "On molecular and organic crystals with hydrogen in our tests, none with a Hubbard U, it put 14 formation energies 0.1 eV per atom below their measured enthalpies, and made volumes 5% too small, on average. Its competing phases and elements may have used any of our builds. Put on one zero, their energies agreed within 0.13 meV per atom in nine of ten, but about one magnetic run in fifty ended in another state."}, "notes": ["The hull is built from a list of measured and predicted phases of these elements, in the same method. Most of those were relaxed by a learned potential and then loosely by DFT, which in a few left the potential's cell as it was.", "The energies of the metals with a U, and of O₂, F₂ and Cl₂, each have a shift that is fitted to measured formation enthalpies.", "The formation energy leaves out zero-point energy, which matters with so much hydrogen, and in our tests those of compounds rich in N–H bonds lay 0.06 to 0.19 eV per atom below their measured enthalpies.", "An organic compound can lie far above the hull and still keep, since its bonds change only over high barriers.", "The groups are judged by their atoms' distances, and leave out bonds to metals.", "A label such as N1 counts that element's sites, in the structure's order.", "The formation energy is relative to N₂ molecules, H₂ molecules, Mo's fitted energy, graphite and O₂'s fitted energy.", "Our list of phases has no other structure of this formula, so none was compared.", "In our tests on oxides, the gap in r²SCAN with a U missed measured ones by 0.5 eV on average, and was about as often too wide as too narrow."], "structure": {"cell": {"a": 7.683, "b": 10.309, "c": 10.766, "alpha": 79.94, "beta": 70.26, "gamma": 78.54}, "sites": [["N", "2i", 0.0181, 0.0906, 0.3129], ["N", "2i", 0.1979, 0.7602, 0.9001], ["H", "2i", 0.0779, 0.9923, 0.3241], ["H", "2i", 0.0552, 0.1434, 0.9848], ["H", "2i", 0.0596, 0.5961, 0.9232], ["H", "2i", 0.0771, 0.9604, 0.8817], ["H", "2i", 0.072, 0.6393, 0.0735], ["H", "2i", 0.1105, 0.2505, 0.1703], ["H", "2i", 0.0529, 0.139, 0.3756], ["H", "2i", 0.1266, 0.9043, 0.6556], ["H", "2i", 0.2303, 0.0923, 0.1289], ["H", "2i", 0.275, 0.5567, 0.9586], ["H", "2i", 0.2717, 0.7491, 0.8018], ["H", "2i", 0.2527, 0.8196, 0.0585], ["H", "2i", 0.3673, 0.8989, 0.8975], ["H", "2i", 0.3913, 0.9882, 0.6284], ["H", "2i", 0.4494, 0.7294, 0.9469], ["H", "2i", 0.4533, 0.8594, 0.5583], ["Mo", "2i", 0.1333, 0.2484, 0.6308], ["Mo", "2i", 0.2881, 0.5362, 0.6132], ["Mo", "2i", 0.3108, 0.5013, 0.3107], ["Mo", "2i", 0.4964, 0.2274, 0.7318], ["C", "2i", 0.0277, 0.8643, 0.9106], ["C", "2i", 0.0923, 0.1483, 0.1714], ["C", "2i", 0.1475, 0.6282, 0.9693], ["C", "2i", 0.3273, 0.8056, 0.955], ["O", "2i", 0.0376, 0.1534, 0.7766], ["O", "2i", 0.0795, 0.6374, 0.6495], ["O", "2i", 0.0876, 0.6122, 0.3398], ["O", "2i", 0.1184, 0.1687, 0.5092], ["O", "2i", 0.2389, 0.3769, 0.7261], ["O", "2i", 0.2471, 0.4142, 0.4867], ["O", "2i", 0.2854, 0.8636, 0.3221], ["O", "2i", 0.3026, 0.3975, 0.2081], ["O", "2i", 0.3672, 0.8969, 0.6382], ["O", "2i", 0.3824, 0.1414, 0.8775], ["O", "2i", 0.3941, 0.1726, 0.6099], ["O", "2i", 0.4156, 0.5986, 0.697], ["O", "2i", 0.4171, 0.606, 0.4378], ["O", "2i", 0.4469, 0.632, 0.195]], "relaxed_in": "r²SCAN+U+rVV10 (U = 2.7 eV on Mo)", "before_relaxation": {"source": "a measured one from the Crystallography Open Database", "space_group": "P-1", "cell": {"a": 7.745, "b": 10.314, "c": 10.861, "alpha": 79.3, "beta": 70.14, "gamma": 78.79}, "sites": [["N", "2i", 0.0204, 0.0936, 0.3098], ["N", "2i", 0.2018, 0.7558, 0.8992], ["H", "2i", 0.0162, 0.9964, 0.3142], ["H", "2i", 0.0448, 0.1432, 0.9953], ["H", "2i", 0.0652, 0.5957, 0.9324], ["H", "2i", 0.0751, 0.9497, 0.8777], ["H", "2i", 0.088, 0.6317, 0.0658], ["H", "2i", 0.0946, 0.2505, 0.1644], ["H", "2i", 0.1051, 0.105, 0.3577], ["H", "2i", 0.1071, 0.8605, 0.6481], ["H", "2i", 0.2179, 0.1074, 0.1268], ["H", "2i", 0.2654, 0.5571, 0.9588], ["H", "2i", 0.2657, 0.7435, 0.8045], ["H", "2i", 0.2691, 0.8108, 0.048], ["H", "2i", 0.3631, 0.8907, 0.9028], ["H", "2i", 0.4123, 0.9806, 0.6311], ["H", "2i", 0.4466, 0.7362, 0.941], ["H", "2i", 0.45, 0.8423, 0.5673], ["Mo", "2i", 0.1393, 0.2481, 0.6285], ["Mo", "2i", 0.2915, 0.5343, 0.6131], ["Mo", "2i", 0.307, 0.5058, 0.3142], ["Mo", "2i", 0.494, 0.2286, 0.7313], ["C", "2i", 0.0318, 0.8605, 0.9095], ["C", "2i", 0.0901, 0.1536, 0.1678], ["C", "2i", 0.1512, 0.6244, 0.9698], ["C", "2i", 0.3311, 0.8022, 0.9522], ["O", "2i", 0.0347, 0.1558, 0.775], ["O", "2i", 0.0858, 0.6358, 0.6471], ["O", "2i", 0.089, 0.6126, 0.3414], ["O", "2i", 0.116, 0.17, 0.5106], ["O", "2i", 0.2378, 0.3756, 0.7275], ["O", "2i", 0.2473, 0.4141, 0.4899], ["O", "2i", 0.2918, 0.8636, 0.3195], ["O", "2i", 0.2998, 0.3983, 0.2164], ["O", "2i", 0.3636, 0.8959, 0.6375], ["O", "2i", 0.3779, 0.1419, 0.8769], ["O", "2i", 0.3941, 0.17, 0.6103], ["O", "2i", 0.4155, 0.5996, 0.695], ["O", "2i", 0.4195, 0.6055, 0.4355], ["O", "2i", 0.4488, 0.632, 0.1934]]}}, "values": {"formation_energy_eV_per_atom": -1.017, "energy_above_hull_meV_per_atom": 151, "band_gap_eV": 3.01, "gap_is_direct": true, "least_direct_gap_eV": 3.01, "density_g_per_cm3": 2.98, "volume_Å3_per_atom": 9.77, "magnetic_order": "none", "covalent_groups_of_non_metals_per_formula_unit": {"C4H14N2": 1, "H2O": 1}, "dimensions_of_bonding": 1, "is_polar": false, "nearest_neighbours_Å": {"H–O": 0.98, "N–H": 1.03, "H–C": 1.09, "Mo–O": 1.69}, "neighbours": {"N1": "3 H (2 at 1.03 and 1 at 1.04 Å) and 1 C at 1.49 Å", "N2": "1 H at 1.03 Å and 3 C (2 at 1.49 and 1 at 1.50 Å)", "H1, H7, H8 and H11": "1 N at 1.03 to 1.04 Å, facing 1 O at 1.77 to 2.00 Å (N–H···O 137 to 168°)", "H2, H3, H4, H5, H6, H9, H10, H12, H13 and H15": "1 C at 1.09 Å", "H14 and H16": "1 O at 0.98 Å, facing 1 O at 1.84 to 1.88 Å (O–H···O 167 to 170°)", "Mo1": "6 O (2 at 1.71 and 4 at 1.95 to 2.22 Å, the nearest two 105° apart) [MoO₆ octahedron, uneven bonds, angles 69 to 105°]", "Mo2 and Mo3": "6 O (4 at 1.69 to 1.90 and 2 at 2.13 to 2.39 Å) [MoO₆ octahedron, uneven bonds, angles 71 to 109°]", "Mo4": "6 O (2 at 1.71, 2 at 1.95 and 2 at 2.27 to 2.29 Å, the nearest two 106° apart) [MoO₆ octahedron, uneven bonds, angles 71 to 106°]", "C1 and C2": "2 H at 1.09 Å (108 to 109° apart), 1 N at 1.49 to 1.50 Å and 1 C at 1.51 Å (N–C–C 113 to 116°)", "C3 and C4": "3 H at 1.09 Å and 1 N at 1.49 Å", "O1, O2, O4, O7, O8 and O10": "1 Mo at 1.69 to 1.71 Å", "O3": "2 Mo at 1.82 and 1.97 Å (172° apart)", "O5": "3 Mo (1 at 1.89, 1 at 2.22 and 1 at 2.27 Å)", "O6": "3 Mo (1 at 1.90, 1 at 2.14 and 1 at 2.20 Å)", "O9": "2 H at 0.98 Å (105° apart)", "O11": "2 H at 1.84 and 1.88 Å (bonded to other atoms) and 2 Mo at 1.95 Å (Mo–O–Mo 114°)", "O12": "2 Mo at 1.80 and 2.13 Å (119° apart)", "O13": "4 Mo (1 at 1.90 and 3 at 2.29 to 2.39 Å)", "O14": "2 Mo at 1.89 and 1.95 Å (120° apart)"}, "shortest_distances_of_other_pairs_Å": {"Mo–Mo": 3.28}, "lowest_mixture_of_other_formulas": [{"formula": "(NH4)2CO3·H2O", "space_group": "Pnma", "share_of_atoms": 0.425, "formation_energy_eV_per_atom": -0.868, "structure_is_from": "OQMD"}, {"formula": "MoO2", "space_group": "P4_2/mnm", "share_of_atoms": 0.3, "formation_energy_eV_per_atom": -2.067, "structure_is_from": "the Materials Project"}, {"formula": "H2O", "space_group": "R-3", "share_of_atoms": 0.15, "formation_energy_eV_per_atom": -1.085, "structure_is_from": "the Materials Project"}, {"formula": "CH4", "space_group": "I-43m", "share_of_atoms": 0.062, "formation_energy_eV_per_atom": -0.258, "structure_is_from": "the Materials Project"}, {"formula": "C", "share_of_atoms": 0.062}], "energy_above_that_mixture_meV_per_atom": 151}, "measured": ["Measured at 110 K: a = 7.745 Å, b = 10.314 Å, c = 10.861 Å, α = 79.30°, β = 70.14° and γ = 78.79° (Thorn et al., Acta Crystallographica E, 2005; COD 2206564). The relaxed volume is 1.6% smaller. In the measured cell, the relaxed fractional coordinates put every atom but H within 0.09 Å of its measured place, and every H within 0.54 Å. A measured place of H is often rough, above all where it was found with X-rays, which hardly see H and put it too near the atom that it is bonded to."], "notes_on_the_results": {"notes": ["DFT reaches this structure both by itself and after a learned potential has taken the relaxation's first steps. No distortion of lower symmetry was looked for, except any that an order of spins or orbitals brings, so the crystal may be unstable against one.", "Through its 6 O, each Mo shares edges with 2 to 5 Mo, and corners with 1 to 2 Mo (Mo–O–Mo 150 to 172°). That count leaves out N and C.", "The strongest bonds, judged by their lengths, form chains and separate C₄H₁₄N₂ and H₂O groups, and the shortest contact between those is H–O at 1.77 Å. Between atoms other than H it is N–O at 2.77 Å.", "No moments survive from a start with parallel spins.", "Occupations of the d shells' natural orbitals, out of 1 for each spin, with U = 2.7 eV on Mo: Mo1, 0.42, 0.41, 0.39, 0.38, 0.35 in both spins; Mo2, 0.42, 0.40 × 2, 0.38, 0.36 in both spins; Mo3, 0.42, 0.40, 0.39, 0.38, 0.35 in both spins; Mo4, 0.42, 0.41, 0.39, 0.38, 0.36 in both spins.", "The band gap is direct, at the zone-boundary point k = (0, 0, 0.5). Here k is in the reciprocal axes of the conventional cell."]}, "run_times": {"relaxation_and_ground_state": ["The learned potential PET-MAD, first guess at the structure, which DFT may not use (80 atoms): 41 s on 4 vCPUs (AMD EPYC).", "r²SCAN+U+rVV10 single point, 2 runs (80 atoms, 12 k-points, spin-polarised): 27 to 40 s each on 16 vCPUs (Intel Xeon).", "r²SCAN+U+rVV10 relaxation, 3 runs (80 atoms): from 25 s (12 k-points, 12 steps) to 65 s (60 k-points, 2 steps) on 16 vCPUs, summing to 2.3 min.", "r²SCAN+U+rVV10 single point with band energies, 2 runs (80 atoms, 60 k-points): 41 s (bands at 24 k-points) and 88 s (bands at 65 k-points) on 16 vCPUs (Intel Xeon).", "Together these used 91 vCPU-minutes."]}}